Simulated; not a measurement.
{"formula": "NdScSb", "space_group": "I4/mmm", "property": "surface energy and work function", "of": {"face": "(1 0 1)", "termination": "half a plane of Sc, with Nd at 0.75 Å beneath it as cut"}, "method": {"name": "r²SCAN+rVV10 on a slab", "program": "our DFT code", "known_error": "In our r²SCAN tests on four faces of Fe and Ni, work functions were 0.25 to 1.0 eV too low, and Fe's mean surface energy matched measurement; other magnets' are untested."}, "notes": ["The slab was started in the crystal's magnetic order, and no other was tried at the face.", "The surface stress is rough: in our test on one face of a metal, it went from 0.8 to 1.9 N/m with the mesh and the thickness.", "The moments are sizes, for each element's outermost atoms, however deep those lie. Each is within a sphere whose radius is about 0.4 of its atom's shortest bond, so a change in that bond at the face changes the value by that alone.", "The cut leaves half of one plane on each side, and a face that ends in a whole plane can have very different values.", "The slab is bare and stoichiometric. A learned potential (PET-OMat) chose its cut and starting positions, from which r²SCAN+rVV10 relaxed it. A reconstruction may have been missed, and no other thickness was tried.", "The values leave out spin–orbit coupling.", "The remaining notes are on the crystal's structure and ground state.", "Nd is calculated as trivalent, with its 4f electrons held in the core, so their moment and levels are left out. Its PAW file is pslibrary's, regenerated with an added f projector that was set by agreement with VASP.", "The ground state's values with spin–orbit coupling are our DFT code's without it, plus the changes that VASP finds in r²SCAN, since our DFT code can't add it with our PAW files that hold 4f electrons in the core.", "r²SCAN+rVV10 can give a metal moments that are too large, or that the real one lacks, and can choose the wrong order."], "structure": {"cell": {"a": 4.453, "c": 16.477}, "sites": [["Nd", "4e", 0, 0, 0.1754], ["Sc", "4c", 0, 0.5, 0], ["Sb", "4e", 0, 0, 0.3735]], "relaxed_in": "r²SCAN+rVV10", "starting_structure": "a calculated one from the Materials Project", "slab": {"atoms": 36, "thickness_A": 12.9, "surface_cell": {"a": 4.45, "b": 17.07, "gamma": 90.0}}}, "values": {"surface_energy_J_per_m2": 1.34, "work_function_eV": 3.02, "tensile_surface_stress_averaged_over_directions_N_per_m": 1.1, "outer_atoms_move_out_from_slab_middle_A": {"Sc": -0.06}, "moment_within_spheres_of_topmost_atoms_μB": {"Sc": 0.55}, "their_moment_within_spheres_in_the_crystal_μB": {"Sc": 0.52}}, "ground_state": {"method": "r²SCAN+rVV10", "program": "our DFT code", "energy_above_hull_meV_per_atom": 0, "magnetic_order_without_4f_moments": "antiferromagnetic"}, "notes_on_the_results": {"notes": ["The cut breaks 10.5 Nd–Sb (3.25 Å), 10.5 Nd–Sc (3.65 Å), 5.3 Nd–Nd (4.00 Å), 5.3 Sc–Sb (3.05 Å) and 5.3 Sc–Sc (3.15 Å) bonds per nm², for the two new faces together.", "Another cut of this face gives 1.31 J/m², as the mean of its two sides.", "Another cut of this face gives 1.33 J/m², as the mean of its two sides."]}, "run_times": {"this_property": ["The learned potential PET-OMat, first guess at the structure, which DFT may not use (12 atoms): 9 s on 4 vCPUs (Intel Xeon).", "The learned potential PET-OMat, screening and relaxations of candidate slabs, 3 runs (at most 96 atoms): from 43 s (1 face) to 2.2 min (12 faces) on 16 vCPUs (AMD EPYC), summing to 3.7 min.", "Our DFT code, r²SCAN+rVV10 relaxation in a fixed cell, 6 runs (spin-polarised, cell with vacuum): from 35 s (12 atoms, 81 k-points, 4 steps) to 12 min (36 atoms, 27 k-points, 8 steps) on 16 vCPUs (AMD EPYC), summing to 41 min.", "Our DFT code, r²SCAN+rVV10 single point, 9 runs (spin-polarised): from 26 s (12 atoms, 676 k-points) to 25 min (36 atoms, 52 k-points, cell with vacuum) on 16 vCPUs (AMD EPYC), summing to 72 min.", "Together these used 31 vCPU-hours.", "These runs were for 6 cuts of its faces together."]}}